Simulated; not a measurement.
{"formula": "YIrIn", "space_group": "P-62m", "property": "Mössbauer parameters", "of": {"nucleus": "193Ir"}, "method": {"name": "r²SCAN", "program": "dft", "known_error": "These runs use's own PAW data, which differ from the ground state's."}, "notes": ["Spin–orbit coupling is left out, which can move the gradients at and beside Ir and In. In our tests it moved some heavy elements' by next to nothing, and Bi's in Bi₂Se₃ by over half."], "caution": "The crystal's structure or ground state is in some doubt; see the notes after the results.", "values": {"sites": {"Ir1": {"isomer_shift_mm_per_s": 0.5, "quadrupole_splitting_mm_per_s": 2.58, "Vzz_1e21_V_per_m2": 16.8, "asymmetry": 0, "Vzz_axis": "along c"}, "Ir2": {"isomer_shift_mm_per_s": 1.33, "quadrupole_splitting_mm_per_s": 4.1, "Vzz_1e21_V_per_m2": 26.6, "asymmetry": 0, "Vzz_axis": "along c"}}, "mean_isomer_shift_mm_per_s": 1.05}, "structure": {"cell": {"a": 7.461, "c": 3.966}, "sites": [["Y", "3f", 0.4065, 0, 0], ["Ir", "1a", 0, 0, 0], ["Ir", "2d", "1/3", "2/3", 0.5], ["In", "3g", 0.7446, 0, 0.5]], "relaxed_in": "r²SCAN", "starting_structure": "a calculated one from the Alexandria database"}, "ground_state": {"method": "r²SCAN", "program": "dft", "energy_above_hull_meV_per_atom": 6, "magnetic_order": "none"}, "notes_on_the_results": {"notes": ["The parameters are for atoms at rest. Velocities are for the γ ray of 73 keV. The splitting has the sign of eQVzz, for the ground level's tabulated quadrupole moment Q of +751 mb (Stone, IAEA, INDC(NDS)-0833, 2021). A site's number counts its element's sites in the structure's order.", "By Löwdin's projections in the DFT code, Ir1's d orbitals hold 8.23 electrons, and dxy + dx²−y² − (dxz + dyz)/2 − dz² is +0.06, with z along the axis of Vzz; Ir2's d orbitals hold 8.25 electrons, and dxy + dx²−y² − (dxz + dyz)/2 − dz² is −0.05, with z along the axis of Vzz. These counts move charge from anions to cations, so they compare only between sites with like neighbours, and to about 0.03 electron. A positive imbalance makes Vzz more positive, but uneven p orbitals, which aren't counted, often outweigh it.", "The isomer shift is against Ir metal, from the density at the nucleus by a straight line that is fitted to the measured shifts of 7 sites. So few sites make the known error itself unsure, and five of them are complex ions, which we calculated in salts of our own choice.", "The remaining notes are on the crystal's structure and ground state.", "The crystal lies 6 meV per atom above another structure of this formula, one built by analogy with a form of YIrGa, in space group Pnma."]}, "run_times": {"this_property": ["r²SCAN single point with electric field gradients (9 atoms, 2,541 k-points): 79 s on 4 vCPUs (Intel Xeon).", "r²SCAN single point with electric field gradients on a coarser k-mesh as a check (9 atoms, 1,296 k-points): 58 s on 4 vCPUs (Intel Xeon).", "r²SCAN single point (9 atoms, 637 k-points): 30 s on 4 vCPUs (AMD EPYC).", "Together these used 11 vCPU-minutes."]}}